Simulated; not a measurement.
{"material": "Mo₃Ge on GaAs(001)", "family": "metallic compounds on III–V and II–VI semiconductors", "design": {"semiconductor": "GaAs", "face": "(001)", "contact": "Mo3Ge"}, "name": "Mo₃Ge on GaAs(001)", "semiconductor": "GaAs", "semiconductor_face": "(001)", "contact": "Mo3Ge", "contact_structure": "A15", "contact_space_group": "Pm-3n", "spin": "none, so any magnetic order is left out", "terminating_element": null, "segregated_element": null, "method": "Periodic cells of alternating semiconductor and contact, each with two interfaces and its own orientation of the contact, which takes the strain. The learned potential PET-MAD chose each cell's endings and arrangement. Our DFT code then relaxed all but the semiconductor's middle in r²SCAN (PAW, 480 eV). A barrier joins r²SCAN's Fermi level to the bulk's HSE06 band edges through the electrostatic potential in that middle, with spin–orbit coupling in the valence edge. It and the interface energy are means of the cell's two interfaces. The interface energy is against the bulk semiconductor and the strained contact, whose strain energy is the learned potential's, at the chemical potentials given, which are in the middle of any range that is left free, and against the pure element for any added atoms. That with no reservoir has each cell at the potentials that favour it least, of those that the two crystals allow. A relaxation has settled once its forces are under 0.12 eV/Å and the next step promises under 0.03 eV, or once they are under 0.35 eV/Å and two steps have gained under 0.03 eV.", "check_against_measurements": {"summary": "This method failed its comparison with measurements on such contacts. Against 47 published barriers of cleanly laid contacts on III–V crystals, nearly all pure metals and two on an antimony-covered face, it was 0.30 eV off (root mean square), and 0.19 eV too low on average. The difference between two contacts on one crystal was 0.22 eV off, which is worse than the 0.17 eV of predicting none, though the difference between two semiconductors under one metal did beat that. These compounds, the ordered alloys and interface energies are unchecked. So these values are this method's, and aren't known to be a real contact's.", "properties": {}}, "notes": ["with one cell, the barrier is that of the arrangement found, and another search could give a different one", "arsenic's chemical potential is against its layers as r²SCAN relaxed them, which lie much further apart than in grey arsenic", "every interface is clean and at 0 K; the search lets the outer 3 to 4 Å of each crystal mix, which for a reactive metal can take up most or all of the contact, as that may be only 11 Å thick", "the search is short and can miss the lowest arrangement, and the barriers have no image lowering or band bending", "the k-mesh is shifted to leave out the zone's centre, so states at a band's very edge aren't sampled; a negative barrier means that the Fermi level lies in the band, and its size is rough", "VASP supplied the band edges' small steps from the k-mesh to the true extrema, and the spin–orbit shift"], "caution": "Some of these results are doubtful; see the notes after them.", "electron_barrier_eV": 0.62, "hole_barrier_eV": 0.61, "hse06_band_gap_eV": 1.23, "interface_energy_J_per_m2": 1.14, "interface_energy_with_no_reservoir_J_per_m2": 1.53, "values_are": "means over the cells", "cells_without_a_result": 0, "barrier_standard_error_eV": 0.14, "barrier_standard_error_is": "from the 0.14 eV by which such a contact's cells usually scatter", "chemical_potentials_against_the_elements_eV": {"Ga": -0.45, "As": -0.45, "Mo": -0.11, "Ge": -0.32}, "cells": [{"contact_face": "(110)", "contact_strains_percent": [-0.5, -6.2], "area_angstrom2": 96.5, "formula": "As54Ga48Ge18Mo72", "electron_barrier_eV": 0.62, "hole_barrier_eV": 0.61, "interface_energy_J_per_m2": 1.14, "rough_electron_barriers_at_the_semiconductors_upper_and_lower_faces_from_the_field_in_its_middle_eV": [0.54, 0.69], "k_mesh": [4, 2, 1], "largest_force_eV_per_angstrom": 0.112, "relaxation_settled": true, "thickest_mixed_layer_angstrom": 0.0, "contact_atoms": 90, "contact_atoms_over_3.6_angstrom_from_the_semiconductors": 54, "structure_from_the_learned_potential": {"lattice_angstrom": [[8.019, 0.0, 0.0], [0.0, 12.029, 0.0], [-3.293, 1.98, 37.701]], "species": ["Ge", "Ge", "Ge", "Ge", "Ge", "Ge", "Mo", "Mo", "Mo", "Mo", "Mo", "Mo", "Mo", "Mo", "Mo", "Mo", "Mo", "Mo", "Mo", "Mo", "Mo", "Mo", "Mo", "Mo", "As", "As", "As", "As", "As", "As", "Ga", "Ga", "Ga", "Ga", "Ga", "Ga", "As", "As", "As", "As", "As", "As", "Ga", "Ga", "Ga", "Ga", "Ga", "Ga", "As", "As", "As", "As", "As", "As", "Ga", "Ga", "Ga", "Ga", "Ga", "Ga", "As", "As", "As", "As", "As", "As", "Ga", "Ga", "Ga", "Ga", "Ga", "Ga", "As", "As", "As", "As", "As", "As", "Ga", "Ga", "Ga", "Ga", "Ga", "Ga", "As", "As", "As", "As", "As", "As", "Ga", "Ga", "Ga", "Ga", "Ga", "Ga", "As", "As", "As", "As", "As", "As", "Ga", "Ga", "Ga", "Ga", "Ga", "Ga", "As", "As", "As", "As", "As", "As", "Ga", "Ga", "Ga", "Ga", "Ga", "Ga", "As", "As", "As", "As", "As", "As", "Mo", "Mo", "Mo", "Mo", "Mo", "Mo", "Mo", "Mo", "Mo", "Mo", "Mo", "Mo", "Mo", "Mo", "Mo", "Mo", "Mo", "Mo", "Ge", "Ge", "Ge", "Ge", "Ge", "Ge", "Mo", "Mo", "Mo", "Mo", "Mo", "Mo", "Mo", "Mo", "Mo", "Mo", "Mo", "Mo", "Mo", "Mo", "Mo", "Mo", "Mo", "Mo", "Ge", "Ge", "Ge", "Ge", "Ge", "Ge", "Mo", "Mo", "Mo", "Mo", "Mo", "Mo", "Mo", "Mo", "Mo", "Mo", "Mo", "Mo", "Mo", "Mo", "Mo", "Mo", "Mo", "Mo"], "cartesian_positions_angstrom": [[6.029, 10.062, -15.329], [1.959, 10.033, -15.326], [0.688, 6.043, -15.301], [7.301, 2.026, -15.299], [3.342, 2.034, -15.286], [4.648, 6.034, -15.286], [0.028, 8.56, -14.38], [7.956, 11.531, -14.375], [5.257, 3.518, -14.35], [2.73, 4.547, -14.35], [5.357, 0.559, -14.35], [2.63, 7.502, -14.344], [3.994, 10.046, -13.65], [8.003, 4.03, -13.602], [5.35, 8.049, -13.605], [2.637, 0.009, -13.603], [1.302, 2.004, -13.567], [6.685, 6.056, -13.568], [6.523, 10.383, -12.5], [1.455, 9.71, -12.498], [1.241, 6.42, -12.483], [6.748, 1.651, -12.48], [3.846, 2.336, -12.334], [4.13, 5.734, -12.32], [6.016, 4.051, -11.925], [1.965, 4.016, -11.928], [4.618, 11.959, -11.879], [3.376, 8.149, -11.872], [7.406, 8.052, -11.855], [0.582, 0.015, -11.847], [2.306, 6.021, -10.005], [5.776, 1.98, -10.001], [6.127, 10.122, -9.951], [1.887, 9.918, -9.95], [2.75, 2.08, -9.908], [5.258, 5.932, -9.892], [5.954, 8.01, -8.62], [2.072, 0.004, -8.621], [2.055, 4.017, -8.519], [5.959, 3.99, -8.514], [2.031, 7.975, -8.471], [5.99, 0.027, -8.46], [7.977, 7.976, -7.139], [0.048, 0.038, -7.138], [8.018, 4.009, -7.142], [4.03, 8.043, -7.065], [3.989, 12.001, -7.061], [4.005, 4.005, -7.026], [4.003, 1.986, -5.649], [4.016, 6.028, -5.652], [4.01, 10.021, -5.641], [8.03, 2.016, -5.688], [8.01, 6.0, -5.687], [8.022, 10.022, -5.725], [6.015, 10.024, -4.253], [6.015, 2.005, -4.253], [6.015, 6.015, -4.253], [2.005, 10.024, -4.253], [2.005, 2.005, -4.253], [2.005, 6.015, -4.253], [6.015, 0.0, -2.835], [6.015, 4.01, -2.835], [6.015, 8.019, -2.835], [2.005, 12.029, -2.835], [2.005, 4.01, -2.835], [2.005, 8.019, -2.835], [0.0, 8.019, -1.418], [0.0, 0.0, -1.418], [0.0, 4.01, -1.418], [4.01, 8.019, -1.418], [4.01, 0.0, -1.418], [4.01, 4.01, -1.418], [0.0, 10.024, 0.0], [0.0, 2.005, 0.0], [0.0, 6.015, 0.0], [4.01, 10.024, 0.0], [4.01, 2.005, 0.0], [4.01, 6.015, 0.0], [2.005, 6.015, 1.418], [2.005, 10.024, 1.418], [2.005, 2.005, 1.418], [6.015, 6.015, 1.418], [6.015, 10.024, 1.418], [6.015, 2.005, 1.418], [2.005, 8.019, 2.835], [2.005, 12.029, 2.835], [2.005, 4.01, 2.835], [6.015, 8.019, 2.835], [6.015, 12.029, 2.835], [6.015, 4.01, 2.835], [4.01, 4.01, 4.253], [4.01, 8.019, 4.253], [4.01, 0.0, 4.253], [8.019, 4.01, 4.253], [8.019, 8.019, 4.253], [8.019, 0.0, 4.253], [4.002, 6.025, 5.678], [3.974, 10.019, 5.688], [3.968, 1.998, 5.664], [8.064, 6.021, 5.666], [8.051, 10.029, 5.691], [8.024, 1.994, 5.678], [6.043, 6.055, 7.024], [6.01, 10.034, 7.036], [5.984, 1.966, 7.03], [1.992, 2.016, 7.136], [2.019, 6.009, 7.145], [2.004, 10.029, 7.197], [6.015, 4.012, 8.355], [6.038, 8.057, 8.474], [5.973, 11.997, 8.489], [2.01, 4.009, 8.604], [2.019, 0.032, 8.641], [1.991, 7.996, 8.651], [7.893, 3.923, 9.922], [4.141, 4.094, 9.932], [7.94, 0.164, 9.94], [4.09, 7.86, 9.955], [7.924, 7.89, 10.086], [4.083, 0.143, 10.118], [8.005, 10.017, 11.655], [4.084, 10.024, 11.659], [6.782, 6.045, 11.684], [5.316, 1.982, 11.69], [2.656, 5.998, 11.813], [1.411, 2.024, 11.816], [7.304, 0.432, 12.433], [4.781, 7.58, 12.439], [7.518, 3.649, 12.458], [4.558, 4.368, 12.463], [2.149, 11.604, 12.495], [1.926, 8.45, 12.511], [6.045, 10.022, 13.481], [4.708, 0.003, 13.501], [7.384, 8.014, 13.501], [2.035, 4.008, 13.563], [0.688, 6.008, 13.567], [3.381, 2.006, 13.57], [0.728, 10.551, 14.255], [3.34, 9.498, 14.256], [6.014, 5.496, 14.29], [6.074, 2.522, 14.291], [0.656, 1.488, 14.298], [3.412, 6.531, 14.3], [5.362, 8.019, 15.223], [6.731, 0.002, 15.223], [2.682, 12.016, 15.232], [1.389, 8.033, 15.236], [-0.001, 3.995, 15.258], [4.073, 4.026, 15.259], [7.376, 6.516, 16.106], [2.032, 2.502, 16.126], [4.707, 10.525, 16.099], [7.383, 9.52, 16.099], [2.036, 5.515, 16.128], [4.712, 1.5, 16.107], [6.044, 4.011, 17.034], [0.696, 12.029, 17.016], [3.374, 8.021, 17.016], [4.711, 6.018, 17.033], [7.378, 2.002, 17.032], [2.036, 10.024, 17.006], [0.693, 7.513, 17.918], [3.366, 3.505, 17.928], [6.035, 11.519, 17.907], [6.053, 8.522, 17.916], [0.702, 4.517, 17.928], [3.377, 0.502, 17.916], [2.71, 6.018, 18.823], [5.377, 2.006, 18.817], [0.034, 10.024, 18.805], [6.712, 6.017, 18.824], [1.365, 2.004, 18.817], [4.041, 10.02, 18.809], [4.714, 4.515, 19.726], [7.386, 0.501, 19.708], [2.045, 8.518, 19.708], [4.705, 7.512, 19.722], [7.371, 3.507, 19.719], [2.028, 11.516, 19.707], [3.368, 2.006, 20.599], [6.048, 10.022, 20.595], [0.699, 6.015, 20.601], [2.03, 4.01, 20.608], [4.708, 12.027, 20.59], [7.386, 8.018, 20.605], [6.058, 5.517, 21.549], [0.698, 1.506, 21.512], [3.381, 9.516, 21.525], [3.361, 6.51, 21.547], [6.036, 2.506, 21.53], [0.699, 10.514, 21.513]]}, "structure_relaxed_in_r2scan": {"lattice_angstrom": [[8.019, 0.0, 0.0], [0.0, 12.029, 0.0], [-3.294, 1.999, 37.807]], "species": ["Ge", "Ge", "Ge", "Ge", "Ge", "Ge", "Mo", "Mo", "Mo", "Mo", "Mo", "Mo", "Mo", "Mo", "Mo", "Mo", "Mo", "Mo", "Mo", "Mo", "Mo", "Mo", "Mo", "Mo", "As", "As", "As", "As", "As", "As", "Ga", "Ga", "Ga", "Ga", "Ga", "Ga", "As", "As", "As", "As", "As", "As", "Ga", "Ga", "Ga", "Ga", "Ga", "Ga", "As", "As", "As", "As", "As", "As", "Ga", "Ga", "Ga", "Ga", "Ga", "Ga", "As", "As", "As", "As", "As", "As", "Ga", "Ga", "Ga", "Ga", "Ga", "Ga", "As", "As", "As", "As", "As", "As", "Ga", "Ga", "Ga", "Ga", "Ga", "Ga", "As", "As", "As", "As", "As", "As", "Ga", "Ga", "Ga", "Ga", "Ga", "Ga", "As", "As", "As", "As", "As", "As", "Ga", "Ga", "Ga", "Ga", "Ga", "Ga", "As", "As", "As", "As", "As", "As", "Ga", "Ga", "Ga", "Ga", "Ga", "Ga", "As", "As", "As", "As", "As", "As", "Mo", "Mo", "Mo", "Mo", "Mo", "Mo", "Mo", "Mo", "Mo", "Mo", "Mo", "Mo", "Mo", "Mo", "Mo", "Mo", "Mo", "Mo", "Ge", "Ge", "Ge", "Ge", "Ge", "Ge", "Mo", "Mo", "Mo", "Mo", "Mo", "Mo", "Mo", "Mo", "Mo", "Mo", "Mo", "Mo", "Mo", "Mo", "Mo", "Mo", "Mo", "Mo", "Ge", "Ge", "Ge", "Ge", "Ge", "Ge", "Mo", "Mo", "Mo", "Mo", "Mo", "Mo", "Mo", "Mo", "Mo", "Mo", "Mo", "Mo", "Mo", "Mo", "Mo", "Mo", "Mo", "Mo"], "cartesian_positions_angstrom": [[6.044, 10.043, -15.36], [1.954, 10.012, -15.361], [0.707, 6.025, -15.347], [7.294, 1.994, -15.34], [3.362, 2.021, -15.326], [4.637, 6.003, -15.334], [0.04, 8.535, -14.379], [7.962, 11.512, -14.374], [5.279, 3.503, -14.34], [2.723, 4.526, -14.34], [5.364, 0.54, -14.332], [2.634, 7.478, -14.332], [3.999, 10.023, -13.67], [8.011, 4.014, -13.637], [5.359, 8.023, -13.612], [2.641, -0.002, -13.613], [1.305, 1.99, -13.62], [6.696, 6.033, -13.627], [6.5, 10.338, -12.51], [1.497, 9.713, -12.508], [1.248, 6.363, -12.477], [6.757, 1.659, -12.484], [3.855, 2.333, -12.367], [4.148, 5.69, -12.366], [6.037, 4.061, -11.937], [1.968, 3.963, -11.936], [4.633, 11.95, -11.894], [3.368, 8.102, -11.894], [7.438, 8.028, -11.895], [0.561, -0.008, -11.892], [2.216, 6.063, -10.014], [5.796, 1.959, -10.016], [6.177, 10.123, -9.936], [1.831, 9.924, -9.936], [2.901, 2.123, -9.859], [5.115, 5.901, -9.862], [5.926, 7.989, -8.629], [2.092, 0.03, -8.632], [2.063, 4.042, -8.512], [5.954, 3.981, -8.515], [2.019, 7.992, -8.443], [6.0, 0.029, -8.446], [7.95, 7.976, -7.137], [0.069, 0.044, -7.139], [8.018, 4.01, -7.151], [4.026, 8.052, -7.056], [3.992, 11.997, -7.058], [4.009, 4.01, -7.018], [4.002, 1.986, -5.648], [4.018, 6.034, -5.648], [4.01, 10.025, -5.634], [8.03, 2.022, -5.688], [8.008, 5.997, -5.687], [8.019, 10.025, -5.726], [6.015, 10.024, -4.253], [6.015, 2.005, -4.253], [6.015, 6.015, -4.253], [2.005, 10.024, -4.253], [2.005, 2.005, -4.253], [2.005, 6.015, -4.253], [6.015, 0.0, -2.835], [6.015, 4.01, -2.835], [6.015, 8.019, -2.835], [2.005, 12.029, -2.835], [2.005, 4.01, -2.835], [2.005, 8.019, -2.835], [0.0, 8.019, -1.418], [0.0, 0.0, -1.418], [0.0, 4.01, -1.418], [4.01, 8.019, -1.418], [4.01, 0.0, -1.418], [4.01, 4.01, -1.418], [0.0, 10.024, 0.0], [0.0, 2.005, 0.0], [0.0, 6.015, 0.0], [4.01, 10.024, 0.0], [4.01, 2.005, 0.0], [4.01, 6.015, 0.0], [2.005, 6.015, 1.418], [2.005, 10.024, 1.418], [2.005, 2.005, 1.418], [6.015, 6.015, 1.418], [6.015, 10.024, 1.418], [6.015, 2.005, 1.418], [2.005, 8.019, 2.835], [2.005, 12.029, 2.835], [2.005, 4.01, 2.835], [6.015, 8.019, 2.835], [6.015, 12.029, 2.835], [6.015, 4.01, 2.835], [4.01, 4.01, 4.253], [4.01, 8.019, 4.253], [4.01, 0.0, 4.253], [8.019, 4.01, 4.253], [8.019, 8.019, 4.253], [8.019, 0.0, 4.253], [4.069, 6.021, 5.675], [4.01, 10.021, 5.667], [3.931, 2.002, 5.668], [8.099, 6.018, 5.669], [8.001, 10.026, 5.666], [7.954, 2.0, 5.676], [6.104, 6.078, 7.065], [6.003, 10.03, 7.104], [5.92, 1.952, 7.074], [1.926, 2.017, 7.102], [2.084, 6.005, 7.11], [1.994, 10.008, 7.061], [6.015, 4.017, 8.388], [6.27, 8.058, 8.552], [5.741, 12.002, 8.569], [2.008, 4.008, 8.592], [1.787, -0.018, 8.474], [2.196, 8.024, 8.512], [7.911, 3.943, 9.945], [4.123, 4.084, 9.954], [7.786, 0.13, 9.927], [4.246, 7.873, 9.93], [8.313, 7.826, 10.123], [3.662, 0.093, 10.091], [8.042, 10.056, 11.735], [4.074, 9.971, 11.737], [6.741, 6.021, 11.748], [5.404, 2.018, 11.78], [2.652, 5.978, 11.832], [1.416, 2.034, 11.831], [7.314, 0.418, 12.468], [4.785, 7.573, 12.47], [7.573, 3.665, 12.509], [4.528, 4.353, 12.511], [2.329, 11.745, 12.495], [1.802, 8.321, 12.518], [6.051, 10.015, 13.509], [4.745, 0.01, 13.546], [7.358, 7.994, 13.54], [2.041, 4.004, 13.59], [0.677, 5.996, 13.624], [3.402, 2.013, 13.613], [0.728, 10.531, 14.245], [3.348, 9.502, 14.248], [6.021, 5.495, 14.312], [6.085, 2.519, 14.308], [0.688, 1.482, 14.303], [3.397, 6.522, 14.306], [5.345, 8.009, 15.264], [6.762, 0.002, 15.266], [2.677, 11.991, 15.261], [1.4, 8.041, 15.262], [-0.006, 3.977, 15.309], [4.09, 4.03, 15.308], [7.374, 6.521, 16.177], [2.039, 2.494, 16.177], [4.712, 10.516, 16.144], [7.396, 9.525, 16.138], [2.043, 5.513, 16.186], [4.725, 1.489, 16.17], [6.051, 4.004, 17.101], [0.71, 12.023, 17.075], [3.372, 8.012, 17.065], [4.712, 6.018, 17.089], [7.388, 1.991, 17.09], [2.04, 10.019, 17.059], [0.705, 7.513, 17.967], [3.376, 3.496, 17.974], [6.053, 11.509, 17.954], [6.05, 8.527, 17.961], [0.704, 4.514, 17.97], [3.38, 0.495, 17.963], [2.711, 6.01, 18.879], [5.382, 1.998, 18.871], [0.038, 10.017, 18.862], [6.718, 6.017, 18.877], [1.373, 1.998, 18.876], [4.046, 10.015, 18.857], [4.72, 4.517, 19.797], [7.394, 0.508, 19.784], [2.054, 8.523, 19.783], [4.71, 7.507, 19.786], [7.378, 3.504, 19.793], [2.032, 11.502, 19.785], [3.374, 2.002, 20.657], [6.055, 10.018, 20.657], [0.705, 6.007, 20.654], [2.038, 4.005, 20.668], [4.712, 12.024, 20.639], [7.393, 8.015, 20.655], [6.069, 5.515, 21.594], [0.705, 1.508, 21.582], [3.39, 9.522, 21.581], [3.363, 6.505, 21.597], [6.039, 2.5, 21.58], [0.704, 10.511, 21.584]]}}], "notes_on_the_results": {"notes": ["in cell 1 the two interfaces together are rich in the semiconductor's anions, as the search could choose among a face's endings and add atoms; a real contact with fewer to draw on could have another barrier", "the search could add or remove atoms at the chemical potentials given, as if from a reservoir, and the interface energy includes what that gained; had the two crystals been their only source, with pure elements left over, the same cells would give 1.53 J/m², or less if those elements reacted in turn", "the calculated gap is 0.2 to 0.4 eV narrower than the measured one"]}, "run_times": ["structure search with the learned potential PET-MAD (192 atoms): 719 s on 16 vCPUs (Intel Xeon).", "r²SCAN relaxation in our DFT code (192 atoms): 346 s on 60 vCPUs (AMD EPYC).", "r²SCAN single point in our DFT code (192 atoms): 833 s on 60 vCPUs (AMD EPYC)."]}